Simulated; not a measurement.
{"formula": "Ba2SrTi3O9", "space_group": "Cmm2", "property": "band gap under pressure", "method": {"name": "r²SCAN, from cells of slightly less and more volume with the shape and atoms relaxed, at 0 K", "program": "dft", "known_error": "In our tests of r²SCAN on nine mostly stiff crystals without moments, the gap's dE/d ln V was on average 1.0 eV from the measured one and its dE/dP 7 meV per GPa, though a soft crystal's error per GPa can be many times that."}, "notes": ["The remaining notes are on the crystal's structure and ground state.", "The gap in r²SCAN is typically 20 to 30% too narrow, by our tests."], "caution": "Some of these results are doubtful; see the notes after them.", "values": {"gap_slope_with_pressure_meV_per_GPa": 6.0, "gap_slope_with_log_volume_eV": -0.77, "least_direct_gap_slope_with_log_volume_eV": null, "hydrostatic_bulk_modulus_GPa": 127}, "structure": {"cell": {"a": 5.593, "b": 16.755, "c": 4.038}, "sites": [["Ba", "4e", 0, 0.333, 0], ["Sr", "2a", 0, 0, 0.0118], ["Ti", "2b", 0, 0.5, 0.5161], ["Ti", "4e", 0, 0.1647, 0.5159], ["O", "2b", 0, 0.5, 0.971], ["O", "4c", 0.25, 0.25, 0.4844], ["O", "4e", 0, 0.1629, 0.9717], ["O", "8f", 0.2469, 0.0817, 0.4788]], "relaxed_in": "r²SCAN", "starting_structure": "a calculated one from the Materials Project"}, "ground_state": {"method": "r²SCAN", "program": "dft", "energy_above_hull_meV_per_atom": 6, "band_gap_eV": 2.24, "magnetic_order": "none"}, "notes_on_the_results": {"notes": ["With 2% less and more volume (steps of 0.02 in ln V), and the shape and atoms relaxed, the pressure changes by +2.79 and −2.29 GPa, which is a bulk modulus of 127 GPa. Each 1% of volume changes a by 0.15%, b by 0.15% and c by 0.70%.", "The r²SCAN gap changes by +17 meV when squeezed and by −14 meV when stretched, so dE/d ln V is −0.77 eV and dE/dP is 6.0 meV per GPa.", "The least direct gap changes by −25 meV when squeezed and by −11 meV when stretched. Those make no single slope. The squeezed side alone gives a dE/d ln V of 1.27 eV and the stretched side −0.56, and neither counts as a result.", "Its elastic constants didn't settle whether the structure is mechanically stable, and these results are for it with its symmetry kept.", "A slope of under 1 eV in the volume is within the method's error, so even its sign is unsure."]}, "run_times": {"this_property": ["r²SCAN relaxation in a fixed cell, 8 runs (15 atoms, 224 k-points): from 16 s (4 steps) to 30 s (7 steps) on 16 vCPUs (AMD EPYC), summing to 3.1 min.", "r²SCAN single point with band energies, 3 runs (15 atoms, 48 k-points): from 18 s (bands at 30 k-points) to 26 s (bands at 60 k-points) on 4 vCPUs (AMD EPYC), summing to 64 s.", "Together these used 54 vCPU-minutes."]}}